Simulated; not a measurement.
{"formula": "BaLaCr2O8", "space_group": "C2", "property": "band gap", "method": {"name": "HSE06, without phonons or spin–orbit coupling", "program": "The DFT code, with its own PAW data", "known_error": "In our tests on 44 magnetic insulators of 3d metals, HSE06 missed the measured gap, mostly an edge of absorption, by 0.7 eV on average, and was usually too wide."}, "notes": ["HSE06 can hold up moments and open a false gap in a compound that is really a metal, as many with one d electron or a mixed valence are.", "The remaining notes are on the crystal's structure and ground state.", "r²SCAN+U can choose the wrong magnetic order, or give one to a crystal that really has none."], "caution": "The crystal's structure or ground state is in some doubt; see the notes after the results.", "values": {"band_gap_eV": 0.39, "gap_type": null, "least_direct_gap_eV": null, "sizes_of_the_largest_moments_within_atomic_spheres_μB": {"Cr": 0.78}}, "structure": {"cell": {"a": 9.862, "b": 5.712, "c": 7.815, "beta": 90.13}, "sites": [["Ba", "2a", 0, 0, 0], ["La", "2b", 0, 0.0491, 0.5], ["Cr", "4c", 0.1664, 0.5384, 0.7839], ["O", "4c", 0.0858, 0.2903, 0.7301], ["O", "4c", 0.0858, 0.769, 0.6976], ["O", "4c", 0.1679, 0.581, 0.9896], ["O", "4c", 0.1735, 0.0283, 0.2881]], "relaxed_in": "r²SCAN+U (U = 1 eV on Cr)", "starting_structure": "a calculated one from the Alexandria database"}, "ground_state": {"method": "r²SCAN+U", "program": "dft", "energy_above_hull_meV_per_atom": 116, "band_gap_eV": 0.0, "magnetic_order": "ferromagnetic", "kind_of_order_is_decided_in_this_method": false}, "notes_on_the_results": {"notes": ["By itself the majority spin has a gap of 0.39 eV, and the minority spin one of 2.43.", "The band edges were sought over the whole zone, but the least direct gap wasn't.", "HSE06's state is the lowest that the DFT code found in a search among other orbitals, spin states and valences, in the ground state's cell and magnetic order.", "It lies 5.7 meV per atom below the state that HSE06 reaches without a search, which has no gap.", "Atoms of Cr whose moments are alike in size in r²SCAN+U, at about 0.42 μB, have from 0.02 to 0.78 μB in it.", "Its electrons have less symmetry than the structure, which wasn't relaxed in that state.", "A distortion would probably widen the gap.", "The search can miss a lower state, and doesn't try orders of the charges or orbitals that need a larger cell.", "The gap is from a k-mesh of 75 points, and changes by under 1% on one of 196.", "The remaining notes are on the crystal's structure and ground state.", "The crystal's relaxation began in space group P-3m1 with 12 atoms in the primitive cell, and didn't keep that symmetry.", "The magnetic order is undecided, since the lowest states are too close to rank with confidence.", "The ground state's Fermi level lies about 0.2 eV above a gap of about 2.4 eV, with 1 electron between them for every 12 atoms.", "The crystal comes out as a metal with its U, which suits insulators: a U favours moments, and an order of charges or orbitals that would open a gap can be missed."]}, "run_times": {"this_property": ["HSE06 single point (12 atoms, 75 k-points, spin-polarised): 2.2 min on 16 vCPUs (Intel Xeon).", "HSE06 search for a lower state of the electrons (12 atoms, 75 k-points, spin-polarised): 28 min on 16 vCPUs (Intel Xeon).", "HSE06 single point with a search for the band edges (12 atoms, 75 k-points, spin-polarised): 2.7 min on 16 vCPUs (Intel Xeon).", "HSE06 single point with a search for the band edges, on a denser k-mesh (12 atoms, 196 k-points, spin-polarised): 7.5 min on 16 vCPUs (Intel Xeon).", "Together these used 11 vCPU-hours."]}}